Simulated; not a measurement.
{"formula": "Mg2Pd2Ga", "space_group": "C2/c", "property": "plasma frequency and Fermi velocity", "method": {"name": "r²SCAN", "program": "The DFT code and BoltzTraP2 26.3.1", "known_error": "In our tests on 28 metals, its plasma frequencies missed the measured ones by 13% in the median and were mostly too high, most of all in the magnets Fe and FeSn, at 1.7 and 2.6 times the measured."}, "notes": ["BoltzTraP2 interpolated the bands from 2732 irreducible k-points. The sums over the Fermi surface are at 300 K, without spin–orbit coupling. The plasma frequency is Drude's, unscreened. All electrons are taken to have one mean free path λ, which isn't calculated. Correlations that make electrons heavier are left out."], "structure": {"cell": {"a": 9.692, "b": 5.177, "c": 7.149, "beta": 105.99}, "sites": [["Mg", "8f", 0.1586, 0.1384, 0.1519], ["Pd", "8f", 0.1256, 0.3617, 0.4969], ["Ga", "4e", 0, 0.6881, 0.25]], "relaxed_in": "r²SCAN", "starting_structure": "a guess, made by putting other elements into another crystal's structure, and relaxing or resizing it with learned potentials"}, "values": {"plasma_frequency_eV": 4.75, "rms_fermi_velocity_1e5_m_per_s": 7.12, "resistivity_times_mean_free_path_1e-16_ohm_m2": 17.1, "lowest_plasma_frequency_eV": 3.77, "highest_plasma_frequency_eV": 6.27, "resistivity_times_mean_free_path_along_best_axis_1e-16_ohm_m2": 10.8, "resistivity_times_mean_free_path_along_worst_axis_1e-16_ohm_m2": 25.5}, "ground_state": {"method": "r²SCAN", "program": "dft", "energy_above_hull_meV_per_atom": 38, "magnetic_order": "none"}, "notes_on_the_results": {"notes": ["The plasma frequency is 6.27 eV at 7° from c and 3.77 across that direction, with a root mean square of 4.75. On their own k-mesh, these sums have 0.29 states per eV and atom at the Fermi level.", "The resistivity times λ is 10.8 × 10⁻¹⁶ Ω m² at 10° from c, 23.2 at 10° from the normal to the bc plane and 25.5 along b, with a harmonic mean of 17.1.", "The remaining notes are on the crystal's structure and ground state.", "Another structure of this formula, one from Alexandria in space group Immm, lies 9 meV per atom below the crystal."]}, "run_times": {"this_property": ["r²SCAN single point with band energies, 8 runs (10 atoms, 288 k-points): from 8 s (bands at 128 k-points) to 24 s (bands at 1,366 k-points) on 16 vCPUs (AMD EPYC), summing to 2.2 min.", "BoltzTraP2, band interpolation and Boltzmann transport, 4 runs (10 atoms, 5 bands): from 7 s (352 irreducible k-points) to 41 s (2,732 irreducible k-points) on 4 vCPUs (AMD EPYC), summing to 65 s.", "Together these used 39 vCPU-minutes."]}}